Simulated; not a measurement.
{"formula": "KSrCuH4", "space_group": "P2_1/m", "property": "refractive index and optical absorption", "method": {"name": "r²SCAN by independent particles, moved to HSE06's gap, without excitons, local fields, phonons or spin–orbit coupling", "program": "dft", "known_error": "In our tests on 54 crystals with direct gaps over 1.2 eV, it missed the refractive index measured below the gap by 3% on average, while Abbe numbers were about a quarter too high, and absorption near the edge was often only half the measured."}, "notes": ["The onsets share the error of HSE06's gap. In our tests on 80 compounds of Cu or Ag, HSE06 missed the measured gap by 0.35 eV on average, and was usually too narrow.", "Coordinates of k are in the reciprocal axes of the conventional cell.", "The remaining notes are on the crystal's structure and ground state.", "The gap in r²SCAN is typically 20 to 30% too narrow, by our tests."], "values": {"refractive_index_at_long_wavelengths": 1.87, "electronic_permittivity": 3.48, "refractive_index_at_589_nm": 1.94, "refractive_index_at_589_nm_by_polarisation": {"nearly perpendicular to the ab plane": 1.91, "along b": 1.95, "at 5° from a": 1.97}, "birefringence_at_long_wavelengths": 0.054, "birefringence_at_589_nm": 0.066, "abbe_number": 15, "onset_of_direct_absorption_at_1_per_μm_eV": 3.81, "onset_above_band_gap_eV": 0.2, "onset_of_direct_absorption_at_10_per_μm_eV": 4.06, "direct_absorption_at_589_nm_per_μm": 0, "efficiency_of_an_ideal_solar_cell_0.5_μm_thick_by_direct_absorption_percent": 0.2}, "structure": {"cell": {"a": 5.489, "b": 5.521, "c": 7.528, "beta": 95.28}, "sites": [["K", "2e", 0.2403, 0.25, 0.4008], ["Sr", "2e", 0.7243, 0.25, 0.9828], ["Cu", "2e", 0.2146, 0.25, 0.8073], ["H", "2e", 0.2054, 0.25, 0.025], ["H", "2e", 0.9463, 0.25, 0.7028], ["H", "4f", 0.3887, 0.0208, 0.7674]], "relaxed_in": "r²SCAN", "starting_structure": "a guess, made by putting other elements into another crystal's structure, and relaxing or resizing it with learned potentials"}, "ground_state": {"method": "r²SCAN", "program": "dft", "energy_above_hull_meV_per_atom": 0, "magnetic_order": "none"}, "notes_on_the_results": {"notes": ["Every transition is moved up by 0.86 eV, which makes the least direct gap 3.79 eV, as in HSE06. The band gap in HSE06 is 3.61 eV, and without phonons nothing is absorbed between the two.", "The transition across r²SCAN's least direct gap, at a point near k = (0.36, 0.34, −0.01), is weak: its Kane energy 2|p|²/m is 0.33 eV, as a mean over polarisations. No transition at that point up to 3.0 eV higher has a mean Kane energy of 1 eV.", "Some polarisation reaches 1 per μm at 3.79 eV, and at 3.91 eV all of them do, a spread of 0.12 eV. The first polarisation lies along b and the last at 31° from c, 90° apart.", "Up to 11 eV, the mean ε₂, smoothed by 0.1 eV, has peaks of 4.3 at 5.2 eV and 3.0 at 9.1 eV."]}, "run_times": {"this_property": ["HSE06 single point with band energies (14 atoms, 40 k-points, bands at 6 k-points): 15 s on 16 vCPUs (Intel Xeon).", "r²SCAN single point with independent-particle optics (14 atoms, 72 k-points, 36-point k-mesh for the optics, 99 bands, k·p interpolation between the k-points): 27 s on 4 vCPUs (AMD EPYC).", "r²SCAN single point with independent-particle optics (14 atoms, 72 k-points, 1 k-point for the optics, 34 empty bands): 12 s on 4 vCPUs (AMD EPYC).", "Together these used 6.6 vCPU-minutes."]}}